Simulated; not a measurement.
{"molecule": "PtMe2", "what": "The cross section and rate for the ionisation of dimethylplatinum by electrons, with its polarisability, in the gas", "formula": "C2H6Pt", "ligands": {"Me": "methyl"}, "about": "Each species is calculated as one molecule in vacuum, in its lowest form found. Molecules are chosen to fill series, and some have never been made.", "series": ["The ions of MMe2, in the gas", "The ions of PtX2, in the gas", "The ions of PtMeₙ, in the gas"], "method": {"structure": "The lowest form found of the neutral, a singlet, from starts that the learned potential OrbMol-v2 proposed. It was relaxed in ωB97X-D3(BJ), in PySCF.", "cross_section": "The binary-encounter-Bethe (BEB) model of Kim and Rudd (Phys. Rev. A 50, 3954), a formula with no fitted constant, on the binding and kinetic energies of Hartree–Fock orbitals from PySCF 2.15.1. Those are in def2-TZVP. The level with the largest share (96%) of the orbital that ωB97X-D3(BJ)'s ion lacks is moved to ωB97M-V's vertical ionisation energy, as is any that lies above that, and the others keep Hartree–Fock's energies, which are often too deep. The rates depend strongly on those levels, so they're rougher than the peak. It's the total over all the ions that a collision gives, but leaves out excitation followed by autoionisation. Orbitals of like energies are listed together. Atoms beyond Ne have that basis uncontracted, and SBKJC core potentials, after Huo and Kim (Chem. Phys. Lett. 319, 576). Ionisation from those cores is left out.", "on_G₀W₀'s_levels": "The same sum, on ωB97X-D3(BJ)'s orbitals in that basis, with their binding energies from PySCF's G₀W₀ (density-fitted, by analytic continuation), and with no level moved. Each estimates a band of the photoelectron spectrum, without spin–orbit coupling, though beyond about 20 eV a real band often breaks up into satellites. Levels that DFT puts deeper than 40 eV only keep DFT's energies, and are marked so. A level's make-up is Löwdin's, in the free atoms' orbitals.", "dipole_and_polarisability": "ωB97M-V without its VV10 term, in PySCF, with all electrons in x2c-TZVPPall and diffuse functions. The polarisability is the electronic part alone, from the dipole in small static fields."}, "checks_against_measurements": ["On 1 measured peak cross section of a transition metal's compound, BEB on Hartree–Fock's levels is off by 0.30 Å² (2.0%), but that is too few to judge. BEB on G₀W₀'s levels is off by 9.7%.", "The rates, and the cross sections away from the peak, aren't checked.", "On 23 measured first photoelectron bands of transition metals' compounds (mostly closed shells), G₀W₀ is off by a mean of 0.25 eV (2.6%) and at most 0.7 eV, which passes the limit of 5% that was set beforehand. Their deeper levels aren't checked.", "On 16 measured polarisabilities (of hydrides, halides, three metallocenes and OsO4), ωB97M-V is off by a mean of 0.31 Å³ (3.6%), which passes the limit of 6% that was set beforehand, as do its trends. It had no case like this one, so this counts as unchecked."], "vertical_ionisation_energy_eV": {"ωB97M-V": 8.32, "PBE0-D3(BJ)": 8.33, "r²SCAN-D4": 8.38, "B2GP-PLYP-D3(BJ)": 8.47, "CCSD(T)": 8.5}, "Hartree–Fock_orbitals_[binding_eV,kinetic_eV,electrons]": [[9.0, 40.3, 2, "moved to the ionisation energy"], [10.6, 61.0, 4], [11.0, 59.4, 2], [12.5, 43.7, 4], [14.7, 26.3, 2], [15.2, 28.2, 4], [15.9, 30.0, 2], [24.9, 34.2, 4], [69.9, 63.6, 6], [119.9, 48.9, 2], [305.2, 436.0, 4]], "BEB_cross_section_Å²": {"10 eV": 0.302, "12 eV": 0.931, "15 eV": 2.39, "20 eV": 5.33, "30 eV": 9.22, "50 eV": 12.3, "70 eV": 12.9, "100 eV": 12.5, "200 eV": 9.97, "500 eV": 5.9, "1000 eV": 3.59}, "its_peak": {"eV": 73, "Å²": 12.9}, "BEB_rate_coefficient_for_Maxwellian_electrons_m³_per_s": {"kT = 2 eV": {"value": 5.1e-16, "with_the_methods'_highest_and_lowest_ionisation_energies": [4.7e-16, 5.1e-16]}, "kT = 3 eV": {"value": 3.5e-15, "with_the_methods'_highest_and_lowest_ionisation_energies": [3.3e-15, 3.5e-15]}, "kT = 5 eV": {"value": 2e-14, "with_the_methods'_highest_and_lowest_ionisation_energies": [2e-14, 2e-14]}, "kT = 10 eV": {"value": 9.6e-14, "with_the_methods'_highest_and_lowest_ionisation_energies": [9.4e-14, 9.6e-14]}}, "on_G₀W₀'s_levels": {"G₀W₀_levels_[binding_eV,kinetic_eV,electrons,make-up]": [[8.3, 44.3, 2, "60% Pt 5d, 26% Pt 6s"], [8.9, 60.6, 4, "91% Pt 5d"], [9.2, 59.3, 2, "84% Pt 5d"], [11.7, 38.2, 2, "58% C 2p, 27% Pt 5d"], [12.0, 46.9, 2, "52% Pt 5d, 41% C 2p"], [14.1, 27.9, 4, "56% C 2p, 35% H 1s"], [14.4, 26.9, 2, "56% C 2p, 34% H 1s"], [14.7, 28.7, 2, "52% C 2p, 29% H 1s"], [22.1, 35.2, 4, "53% C 2s, 40% H 1s"], [62.2, 64.2, 6, "99% Pt 5p", "DFT's"], [108.0, 50.2, 2, "98% Pt 5s", "DFT's"], [279.6, 435.6, 4, "99% C 1s", "DFT's"]], "BEB_cross_section_Å²": {"10 eV": 0.627, "12 eV": 1.67, "15 eV": 3.61, "20 eV": 7.01, "30 eV": 11.3, "50 eV": 14.5, "70 eV": 15.0, "100 eV": 14.4, "200 eV": 11.3, "500 eV": 6.65, "1000 eV": 4.03}, "its_peak": {"eV": 69, "Å²": 15.0}, "BEB_rate_coefficient_for_Maxwellian_electrons_m³_per_s": {"kT = 2 eV": 8.3e-16, "kT = 3 eV": 5.3e-15, "kT = 5 eV": 2.8e-14, "kT = 10 eV": 1.2e-13}, "agreement": "Its first level, at 8.29 eV, is 3% below ωB97M-V's vertical ionisation energy without its spin–orbit shift. Its peak is 16% above that on Hartree–Fock's levels, and its rate at kT = 3 eV is 51% above theirs."}, "in_ωB97M-V": {"dipole_moment_D": 0.43, "mean_polarisability_Å³": 10.1}, "atoms_in_ωB97X-D3(BJ)_Å": "Pt 0.000 0.000 0.000; C -1.837 0.681 0.211; H -1.913 1.718 -0.121; H -2.051 0.629 1.290; H -2.553 0.056 -0.328; C 0.272 0.141 -1.947; H -0.439 -0.485 -2.490; H 0.198 1.178 -2.280; H 1.293 -0.227 -2.131", "run_times": ["ωB97X-D3(BJ) relaxations of a neutral species, with its vibrations, and its single points in four functionals and with spin–orbit coupling, and its ions at that structure, its Hartree–Fock orbitals and its dipole in small fields, in PySCF (9 atoms): 595 s on 4 vCPUs (AMD EPYC).", "ωB97X-D3(BJ) single points of a neutral and its cation, with the neutral's Hartree–Fock orbitals and G0W0 levels, in PySCF (9 atoms): 27 s on 4 vCPUs (AMD EPYC)."]}